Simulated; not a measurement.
{"formula": "Ba3ZnMo2O9", "space_group": "C2", "property": "Bader charges", "method": {"name": "r²SCAN+U (U = 2.7 eV on Mo), with Bader's analysis of the density", "program": "our DFT code", "known_error": "In our tests on over 100 crystals, our DFT code's and VASP's mean charges of an element differed by 0.01 e in the median, and by about 0.3 e at most, in perchlorates, where our DFT code's match a calculation with all the electrons."}, "notes": ["Sites are numbered by element in the order of the structure's list, and are given only where an element's atoms differ by 0.05 e or more.", "A Bader charge is not an oxidation state: in a salt it's usually smaller, and in an alloy it also counts how the atoms share the space.", "Our own script averages the atoms' charges, and gives any maximum of the density on a bond between two like atoms of a non-metal or metalloid to those atoms.", "The remaining notes are on the crystal's structure and ground state.", "The gap in r²SCAN+U may be too narrow, but a U on Mo or W can also open a gap in a crystal that is really a metal.", "r²SCAN+U can choose the wrong magnetic order, or give one to a crystal that really has none.", "A U can give moments to a compound with one d electron that really has none, as it does the metal SrVO₃, and VO₂, whose ions really pair.", "With a U, an order of the d orbitals can distort a crystal far more than it really does."], "values": {"mean_charges_e": {"Ba": 1.6, "Zn": 1.4, "Mo": 2.59, "O": -1.26}, "charges_of_unlike_sites_e": {"O1": -1.31, "O2": -1.25, "O3": -1.22, "O4": -1.28, "O5": -1.27}, "mean_basin_volumes_Å3": {"Ba": 21.2, "Zn": 8.7, "Mo": 9.3, "O": 12.4}}, "structure": {"cell": {"a": 10.031, "b": 5.724, "c": 7.063, "beta": 90.77}, "sites": [["Ba", "2a", 0, 0, 0], ["Ba", "4c", 0.1664, 0.505, 0.3381], ["Zn", "2b", 0, 0.9985, 0.5], ["Mo", "4c", 0.166, 0.5052, 0.8264], ["O", "2a", 0, 0.5015, 0], ["O", "4c", 0.0867, 0.7478, 0.6749], ["O", "4c", 0.0886, 0.2651, 0.6827], ["O", "4c", 0.1722, 0.0092, 0.3275], ["O", "4c", 0.2469, 0.7272, 0.0016]], "relaxed_in": "r²SCAN+U (U = 2.7 eV on Mo)", "starting_structure": "a calculated one from the Alexandria database"}, "ground_state": {"method": "r²SCAN+U", "program": "our DFT code", "energy_above_hull_meV_per_atom": 14, "magnetic_order": "antiferromagnetic"}, "notes_on_the_results": {"notes": ["The remaining notes are on the crystal's structure and ground state.", "The crystal's relaxation began in space group P-3m1 with 15 atoms in the primitive cell, and didn't keep that symmetry."]}, "run_times": {"this_property": ["Our DFT code, r²SCAN+U single point with Bader charges (30 atoms, 120 k-points, spin-polarised): 2.5 min on 16 vCPUs (AMD EPYC)."]}}